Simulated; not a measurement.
{"material": "Im-3m Fe(110) on I-4 Zr₃Te(110)", "family": "joints between two conductors", "design": {"substrate": "Zr3Te", "film": "Fe", "fit": 1}, "method": "One abrupt interface between two stoichiometric slabs in vacuum, at 0 K, with the film strained to the substrate. Indices are on the axes of each space group's standard setting. Each crystal was relaxed beforehand in r²SCAN+rVV10 in VASP. The learned potential PET-MAD ranked its faces and endings, and with D3 chose the arrangement, and but for magnetic metals and some other magnets set the film's thinning and inner displacements and each slab's far face, which DFT holds as they are. r²SCAN+rVV10 in our DFT code (PAW, 480 eV, dipole correction) relaxed up to 6 Å on each side of the interface, and the same atoms of each slab alone, for up to three pairs of endings. The values are those of the pair with the highest work of separation less the cost of its two cuts, which is the potential's less what the bare slabs gain in DFT. Zr₃Te, which isn't taken to be a magnet, has no spin as a bare slab in those relaxations. Where that lowers it, the joined cell is also started from the lowest slab's spins, in both directions. Each cell's lowest state counts, and those single points give the energies and the levels.", "check_against_measurements": {"summary": "The works were compared with published values for 30 pairs. The 6 pairs of solid elements, whose values rest on estimated surface energies, were 0.27 J/m² off (root mean square), but the 24 of a metal on a carbide, nitride or boride, mostly measured as liquid drops and then raised by 28% (the median by which the solid metals' calculated surface energies exceed their liquids' measured surface tensions), were 1.3 J/m² too high on average, and their differences hardly beat predicting none (1.15 against 1.26 J/m²). The work functions of 41 faces, nearly all of elements, were 0.31 eV off, and 0.11 eV too low on average. Works between other compounds, and the distance, are unchecked. About a fifth of the library was added after this comparison: most of its magnets, ordered alloys and semimetals, every crystal of over 24 atoms, and those with Pr, Nd or a noble gas.", "properties": {"work of separation": {"bar": "missed, with an error in a change of 1.18 J/m², against a bar of 0.45 and 1.44 for predicting no change", "least_change_taken_as_resolved": "1.45 J/m²"}, "contact potential": {"bar": "missed, with an error in a change of 0.41 eV, against a bar of 0.30 and 0.82 for predicting no change", "least_change_taken_as_resolved": "0.45 eV"}}}, "warnings": ["Nothing tests how far the two crystals would react in time, or whether this interface could be grown. Other faces, endings or oxygen contents can give very different values."], "caution": "Some of these results are doubtful; see the notes after them.", "substrate": {"formula": "Zr3Te", "space_group": "I-4", "lattice_lengths_A": [11.365, 11.365, 5.649], "face": "(110)", "cells_in_the_ending": 1, "outer_planes_before_relaxing": "Zr, Zr₂ at 1.3 Å, Zr₂ at 1.7 Å, Zr at 3.0 Å", "on_the_relaxed_bare_face": "each element's outermost atom lies at a depth of 0.0 Å for Zr and 3.3 Å for Te", "bare_work_function_eV": 3.54}, "film": {"formula": "Fe", "space_group": "Im-3m", "lattice_lengths_A": [2.855, 2.855, 2.855], "face": "(110)", "cells_in_the_ending": 1, "outer_planes_before_relaxing": "Fe, Fe at 2.0 Å", "note": "The lattice lengths are the unstrained crystal's, and the bare levels the strained film's.", "bare_work_function_eV": 5.04}, "fit": "8 cells of Fe(110) on 1 of Zr₃Te(110), with [001] along [001], in 45.4 Å² and 80 atoms; the film is strained by −0.5% and −1.1% in the plane and +0.9% along its normal", "values": {"work_of_separation_J_per_m2": 4.16, "shortest_distance_across_A": 2.21, "contact_potential_eV": 1.5}, "standard_errors": {}, "definitions": {"work_of_separation_J_per_m2": "The energy to part the interface into two relaxed slabs, with the film still strained.", "shortest_distance_across_A": "The shortest distance between an atom of the substrate and one of the film.", "contact_potential_eV": "The film's work function less the substrate's, on the bare faces that join."}, "search": ["the learned potential PET-MAD, with D3's dispersion, relaxed 30 placings of 3 pairs of endings, and has a work of separation of 4.86 J/m² for this one", "Zr₃Te ends, before relaxing and in one cell of its face, in Zr, Zr₂ at 1.3 Å, Zr₂ at 1.7 Å, Zr at 3.0 Å", "the potential has no spin, and was given Cr in place of Fe", "in the search, ferromagnetic Fe kept its bulk's structure throughout"], "other_endings": [], "bonding": "shortest distance across 2.21 Å (Fe–Zr, the film's atom first); contacts within 1.17 times their covalent radii and 0.7 Å of both atoms' shortest: Fe–Zr 33.0 per nm² at 2.21–3.26 Å", "structure": {"cell_A": [[5.649, 0.0, 0.0], [2.824, 8.036, 0.0], [0.0, 0.0, 40.32]], "symbols": "Te Te Zr Zr Zr Zr Zr Zr Te Te Zr Zr Zr Zr Zr Zr Te Te Zr Zr Zr Zr Zr Zr Te Te Zr Zr Zr Zr Zr Zr Fe Fe Fe Fe Fe Fe Fe Fe Fe Fe Fe Fe Fe Fe Fe Fe Fe Fe Fe Fe Fe Fe Fe Fe Fe Fe Fe Fe Fe Fe Fe Fe Fe Fe Fe Fe Fe Fe Fe Fe Fe Fe Fe Fe Fe Fe Fe Fe", "substrate_atoms": 32, "positions_from_the_learned_potential_A": [[1.09, 1.33, 6.69], [7.21, 6.0, 7.24], [3.91, 0.93, 7.64], [4.36, 6.73, 7.98], [5.79, 3.67, 8.26], [2.8, 4.29, 9.6], [1.53, 1.29, 9.73], [6.93, 7.06, 10.06], [4.37, 1.97, 10.27], [4.1, 6.62, 10.82], [5.86, 4.21, 11.34], [5.72, 0.78, 12.59], [2.61, 2.53, 12.68], [2.61, 5.51, 13.01], [5.72, 7.26, 13.09], [5.86, 3.85, 14.33], [4.11, 1.44, 14.9], [4.37, 6.08, 15.42], [1.29, 0.98, 15.57], [7.18, 6.75, 15.88], [2.75, 3.77, 16.09], [5.62, 4.25, 17.49], [4.24, 1.34, 17.9], [3.93, 7.16, 18.1], [1.45, 1.97, 18.51], [6.69, 6.63, 18.79], [3.02, 4.44, 18.88], [2.61, 0.29, 20.97], [5.26, 1.93, 20.98], [5.25, 5.15, 20.98], [2.71, 6.84, 21.14], [2.58, 3.43, 21.28], [3.23, 7.42, 33.63], [4.65, 7.42, 31.59], [3.23, 7.42, 29.56], [4.65, 7.42, 27.52], [3.23, 7.42, 25.49], [4.65, 7.42, 23.45], [7.47, 5.41, 33.63], [3.23, 5.41, 31.59], [7.47, 5.41, 29.56], [3.23, 5.41, 27.52], [7.47, 5.41, 25.49], [3.23, 5.41, 23.45], [6.06, 3.4, 33.63], [1.82, 3.4, 31.59], [6.06, 3.4, 29.56], [1.82, 3.4, 27.52], [6.06, 3.4, 25.49], [1.82, 3.4, 23.45], [4.65, 1.39, 33.63], [6.06, 1.39, 31.59], [4.65, 1.39, 29.56], [6.06, 1.39, 27.52], [4.65, 1.39, 25.49], [6.06, 1.39, 23.45], [6.06, 7.42, 33.63], [7.47, 7.42, 31.59], [6.06, 7.42, 29.56], [7.47, 7.42, 27.52], [6.06, 7.42, 25.49], [7.47, 7.42, 23.45], [4.65, 5.41, 33.63], [6.06, 5.41, 31.59], [4.65, 5.41, 29.56], [6.06, 5.41, 27.52], [4.65, 5.41, 25.49], [6.06, 5.41, 23.45], [3.23, 3.4, 33.63], [4.65, 3.4, 31.59], [3.23, 3.4, 29.56], [4.65, 3.4, 27.52], [3.23, 3.4, 25.49], [4.65, 3.4, 23.45], [1.82, 1.39, 33.63], [3.23, 1.39, 31.59], [1.82, 1.39, 29.56], [3.23, 1.39, 27.52], [1.82, 1.39, 25.49], [3.23, 1.39, 23.45]], "relaxed_positions_A": [[1.09, 1.33, 6.69], [7.21, 6.0, 7.24], [3.91, 0.93, 7.64], [4.36, 6.73, 7.98], [5.79, 3.67, 8.26], [2.8, 4.29, 9.6], [1.53, 1.29, 9.73], [6.93, 7.06, 10.06], [4.37, 1.97, 10.27], [4.1, 6.62, 10.82], [5.86, 4.21, 11.34], [5.72, 0.78, 12.59], [2.61, 2.53, 12.68], [2.61, 5.51, 13.01], [5.72, 7.26, 13.09], [5.86, 3.85, 14.33], [4.11, 1.44, 14.9], [4.37, 6.08, 15.42], [1.29, 0.98, 15.57], [7.18, 6.75, 15.88], [2.75, 3.77, 16.09], [5.53, 4.2, 17.55], [4.17, 1.25, 17.86], [3.89, 7.02, 18.13], [1.35, 1.86, 18.38], [6.67, 6.59, 18.82], [2.87, 4.25, 19.07], [2.55, 0.53, 20.84], [5.19, 2.2, 20.82], [5.1, 5.34, 20.98], [2.6, 7.05, 21.19], [2.35, 3.64, 21.66], [3.32, 7.44, 33.63], [4.73, 7.44, 31.6], [3.32, 7.44, 29.56], [4.73, 7.45, 27.52], [3.36, 7.45, 25.48], [4.8, 7.41, 23.32], [7.55, 5.43, 33.63], [3.32, 5.43, 31.6], [7.55, 5.43, 29.56], [3.32, 5.44, 27.53], [7.57, 5.45, 25.52], [3.35, 5.46, 23.45], [6.14, 3.42, 33.63], [1.9, 3.42, 31.6], [6.14, 3.42, 29.56], [1.91, 3.42, 27.55], [6.11, 3.42, 25.56], [1.92, 3.4, 23.81], [4.73, 1.41, 33.63], [6.14, 1.41, 31.6], [4.73, 1.41, 29.56], [6.14, 1.41, 27.52], [4.75, 1.4, 25.45], [6.24, 1.39, 23.3], [6.14, 7.44, 33.63], [7.55, 7.44, 31.6], [6.14, 7.44, 29.56], [7.56, 7.44, 27.52], [6.14, 7.45, 25.48], [7.55, 7.5, 23.55], [4.73, 5.43, 33.63], [6.14, 5.43, 31.6], [4.73, 5.43, 29.56], [6.14, 5.44, 27.53], [4.75, 5.45, 25.47], [6.25, 5.44, 23.43], [3.32, 3.42, 33.63], [4.73, 3.42, 31.6], [3.32, 3.42, 29.56], [4.73, 3.42, 27.56], [3.39, 3.43, 25.56], [4.83, 3.46, 23.35], [1.9, 1.41, 33.63], [3.32, 1.41, 31.6], [1.9, 1.41, 29.56], [3.32, 1.41, 27.52], [1.92, 1.4, 25.47], [3.39, 1.46, 23.34]], "largest_force_eV_per_A": 0.053}, "spins_of_the_non_magnet": ["from parallel spins, Zr₃Te's bare slab keeps up to 0.7 µB on Zr, by Hirshfeld's partition, and 1.5 µB in all, and lies 0.04 J/m² below its state with no spin", "from that slab's spins, the joined cell gains next to nothing"], "notes_on_the_results": {"warnings": ["The atoms weren't relaxed again with those spins, and only a few collinear starts were tried. r²SCAN often favours magnetism too much, and the real crystal may have none.", "These values can't be compared with those of a calculation that gives Zr₃Te no spin.", "The comparison with measurements was made on an earlier build than these single points, and wasn't repeated on theirs.", "DFT also relaxed another pair of endings, which ranked 0.77 J/m² behind before those spins were tried. That is more than the spins are likely to make up, so it wasn't run with them, and its values aren't given."]}, "run_times": ["structure search with the learned potential PET-MAD and D3 (80 atoms): 139 s on 16 vCPUs (AMD EPYC).", "r²SCAN+rVV10 relaxation of a slab in our DFT code, 6 runs (32 to 80 atoms): 57 to 3,227 s each on 16 vCPUs (AMD EPYC, Intel Xeon).", "r²SCAN+rVV10 single point of a slab in our DFT code, 5 runs (32 to 80 atoms): 28 to 1,062 s each on 16 vCPUs (AMD EPYC).", "r²SCAN+rVV10 single point of a slab in our DFT code (32 atoms): 74 s on 8 vCPUs (AMD EPYC).", "r²SCAN+rVV10 single point of a slab, with spin, in our DFT code, 5 runs (32 to 80 atoms): 241 to 813 s each on 16 vCPUs (AMD EPYC, Intel Xeon).", "r²SCAN+rVV10 single point of a slab, with spin, in our DFT code (48 atoms): 168 s on 8 vCPUs (AMD EPYC)."]}